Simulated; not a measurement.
{"subject": "2H-MoSe₂ with I on 1% of the Se sites (3.2×10²⁰ cm⁻³)", "series": ["Dopants on 1% of the Se sites of 2H-MoSe₂ (3.2×10²⁰ cm⁻³)", "I on Se in 2H-MoSe₂"], "host": {"name": "2H-MoSe₂", "space_group": "P6_3/mmc", "conventional_vectors_ang": {"a": [3.305, 0.0, 0.0], "b": [-1.653, 2.863, 0.0], "c": [0.0, 0.0, 13.093]}, "about": "Its lattice was relaxed beforehand in our DFT code, with r²SCAN+rVV10. It's the bulk layered crystal, and not a monolayer. Where the cell has several layers, only one holds a dopant.", "conduction_edge_at": "0.54 of the way from Γ to K", "valence_edge_at": "Γ"}, "cell": {"about": "One neutral dopant in a periodic cell with the undoped lattice, so the dopants form an ordered array, all of them substitutional, with no pairs, clusters or compensating defects. It doesn't show whether so much can be dissolved, or how much of it would be active in a real sample. In particular, one neutral dopant can't form a negative DX centre by taking another's electron.", "formula": "Mo50Se99I", "nearest_dopants_apart_ang": 13.1, "vectors_ang": [[0.0, 0.0, -13.093], [8.263, -14.313, 0.0], [-16.527, 0.0, 0.0]]}, "structure": {"method": "r²SCAN+rVV10 in VASP 6.6.1 (our patched build), on a k-mesh of 3×3×3, through Γ, with our own optimiser. PBEsol first relaxed 6 starts with no symmetry in a cell of 72 atoms: the dopant on its site, with its neighbours moved out or in, with a bond broken in either of two ways, and shaken. r²SCAN+rVV10 then relaxed the lowest few there, each with the symmetry that it nearly had, and the best once more with no symmetry and a bond stretched. The lowest, and up to three others that might be lower at this concentration, were then relaxed in this cell. A form with less symmetry is taken only if it's lower by about 0.03 eV. In r²SCAN+rVV10, a dopant whose valence differs from the replaced atom's began with a moment, and unless one is given lost it, or was lower without it. A hybrid's own relaxation, which wasn't run, might trap a carrier that this leaves free.", "site": "Se site, beside 3 Mo", "point_group": "3m", "keeps_the_site's_symmetry": true, "dopant's_move_ang": 0.27, "bonds_ang": ["Mo 2.748", "Mo 2.748", "Mo 2.748"], "the_replaced_atom's_bonds_ang": ["Mo 2.530", "Mo 2.530", "Mo 2.530"], "atoms_near_the_dopant_ang": ["I 0.000 0.000 0.000", "Mo 1.700 -0.981 1.923", "Mo -1.700 -0.981 1.923", "Mo 0.000 1.963 1.923", "Se 1.674 -2.899 0.271", "Se -1.674 -2.899 0.271", "Se -3.348 -0.001 0.271", "Se 3.348 -0.001 0.271", "Se -1.673 2.899 0.271", "Se 1.673 2.899 0.271", "Se 0.000 0.000 3.529", "Se 1.661 -0.959 -2.972", "Se -1.661 -0.959 -2.972", "Se 0.000 1.918 -2.972"]}, "lattice_strain": {"no_result": "It's left out, as this cell's k-mesh is too coarse. "}, "bands": {"method": "Each method is a self-consistent run in VASP 6.6.1 (our patched build) on the structure above, with a Gaussian smearing of 0.08 eV and no spin–orbit coupling. Our own script unfolds its orbitals by projecting them on the host's Bloch states. A doped cell's band edge is where most of the weight of the host's edge state has gone, so the dopant's own states may lie in the gap beyond it. Where the dopant splits degenerate states, an edge or valley is the mean of those that fold onto one k-point of the cell. Changes are from the same cell with no dopant, and an edge's own shift is against the mean potential at the cores of the host's atoms beyond the dopant's neighbours. A share on an atom is that of the weight within all the atoms' spheres. Carriers count as free where over half of their orbital (or 35%, if that gives a whole number of them) lies on the host's few states nearest the edge, or nearly all on its nearest dozen, and the edge itself holds some. Two filled orbitals that share one such state evenly count as one. The plane waves reach 330 eV, with the PAW files I_GW, Mo_sv and Se_GW. The undoped host's Fermi surface for that many carriers comes from fine k-meshes of its primitive cell, in the same method, at 0 K, and gives the rigid bands' values. The unfolded band's shift and slope at one pair of k-points then give the values with the dopant, and those with the same carriers in a uniform background in its place. Those points lie away from the array's Bragg planes, on HSE06's surface for the nearest of 0.5, 1, 2 or 3 carriers in the cell. An ordered array also slows an orbital just by mixing in the host's states that it folds nearby, as a random alloy wouldn't. So the slope is divided by that which the same mixture of up to 14 of the nearest would have in the rigid bands. The Fermi level and the edges keep the array's repulsion between those states, except among nearly level ones, whose mean is taken. The optical mass is ne²/ε₀ωp², with ωp unscreened, so a measured plasma edge lies lower by about √ε∞. It has no enhancement by phonons. None of these functionals has the carriers' dynamical screening, which narrows a real doped crystal's gap, and only the hybrid has part of their exchange. Levels are from the doped cell's valence edge, and their ranges are over the k-points that were run. The dopant's own are the states with over a quarter of their weight on it, within the energies that were looked at. For these levels, an edge that isn't well defined is taken as the undoped cell's, aligned by the potential at the cores, or, in a cell with no free carriers or partly filled band, as its lowest empty level, if that is higher.", "known_error": "The masses missed our check against measured plasma energies: for 10 pairs of host and dopant, HSE06's median error was 32%, and the meta-GGAs' 19 to 34%. In HSE06, Mo in In₂O₃ got no mass, and counts as a miss. P in Ge was within 1%, Sn in In₂O₃ about 10% too light, C in GaAs 45% too heavy, and Nb in SrTiO₃ 65% too light. Two labs' masses for Al in ZnO themselves differ by a factor of 1.8. The rise of the absorption edge, or of the Fermi level over the valence edge, missed our check: for 10 donors in oxides and GaN, HSE06's was always above the measured one, by a median of 0.24 eV, or 82%, and the meta-GGAs' by 0.23 to 0.29 eV. It had the right order in 39 of the 41 pairs of one lab's samples that differ by over 0.05 eV. The gap's narrowing by carriers missed our check: for Si in β-Ga₂O₃ and Zn in GaAs, HSE06 gave only about 12% of that inferred from measurements, and the meta-GGAs about 5%. Which of a dopant's carriers are bound, and its own levels, weren't checked against measurements, and one dopant in a cell can't be a mixture of charge states. Mo on 6.25% of In₂O₃'s In sites has no free electrons here in HSE06, though measured Mo-doped films have 2 to 5×10²⁰ cm⁻³. In our tests on F in ZnO and Al in Si, a cutoff of 620 eV with finer grids moved the meta-GGAs' change of gap, Fermi level and mass by at most 1%. For Al in 54 atoms of Si, a finer k-mesh moved HSE06's by 3%, 1% and under 1%. The array's shape matters. For 147 dopants in two shapes of cell, scaled to one concentration, r²SCAN's change of gap differed by a median of 0.012 eV (28% of it), and for one in ten by over 0.04 eV, or more than its own size. Between two shapes of cell, for 120 donors and acceptors in r²SCAN, the dopant's effect on the Fermi level differed by a median of 0.006 eV (2% of its depth), and for one in ten by over 0.04 eV (9%). Its effect on the mass differed by under 4% of the mass for nine in ten. ", "r²SCAN, a meta-GGA": {"k_mesh": "3×3×3, through Γ", "spin": "It was started with a moment, and the array's moments are all parallel. An edge's level is the two spins' mean.", "outcome": "Each dopant gives 1 free electron to the host's conduction band, or 3.2×10²⁰ cm⁻³.", "undoped_gap_eV": 0.998, "gap_change_eV": -0.045, "conduction_edge": {"shift_eV": -0.056, "weight_kept_percent": 79, "on_the_dopant_percent": 2.4, "split_in_the_majority_spin_between": [{"shift_eV": -0.085, "weight_percent": 58}, {"shift_eV": -0.007, "weight_percent": 21}, {"shift_eV": 0.052, "weight_percent": 15}], "minority_spin_over_majority_eV": 0.017}, "valence_edge": {"shift_eV": -0.011, "weight_kept_percent": 99, "on_the_dopant_percent": 0.1, "minority_spin_over_majority_eV": 0.004}, "next_valleys": [{"band": "conduction", "at": "0.25 of the way from K to H", "from_the_edge_when_undoped_eV": 0.179, "change_eV": 0.066}, {"band": "valence", "at": "K", "from_the_edge_when_undoped_eV": 0.323, "change_eV": -0.008}], "free_electrons": {"undoped_in_a_uniform_background": {"gap_change_eV": -0.001, "fermi_level_above_the_conduction_edge_eV": 0.083, "optical_mass_in_electron_masses": 0.633, "unscreened_plasma_energy_eV": 0.838}, "undoped_with_rigid_bands": {"fermi_level_above_the_conduction_edge_eV": 0.083, "optical_mass_in_electron_masses": 0.636, "optical_mass_by_axis": {"across c": 0.668, "along c": 0.581}, "unscreened_plasma_energy_eV": 0.837, "states_at_the_fermi_level_per_eV_cm3": 6.1e+21}, "rigid_bands'_change_with_spin_orbit_coupling": {"fermi_level's_depth_eV": 0.0, "optical_mass_percent": 0}}, "notes": ["We couldn't follow the unfolded band at the sampled k-points, where the dopant mixes strongly with it or another band crosses it, so it's given no Fermi level or mass."]}, "TASK, a meta-GGA made for band gaps": {"k_mesh": "3×3×3, through Γ", "spin": "It was started with a moment, and the array's moments are all parallel. An edge's level is the two spins' mean.", "outcome": "The dopant mixes so strongly with the host's conduction band that its electrons are neither clearly free nor clearly bound, so they are given no number, Fermi level or mass.", "moment_bohr_magnetons": {"cell": 0.93, "in_the_dopant's_sphere": 0.03, "in_its_neighbours'": 0.82}, "undoped_gap_eV": 1.223, "conduction_edge": {"note": "It isn't well defined, since the dopant spreads its weight over levels that lie well apart.", "split_in_the_majority_spin_between": [{"shift_eV": -0.144, "weight_percent": 37}, {"shift_eV": 0.008, "weight_percent": 55}]}, "valence_edge": {"shift_eV": -0.01, "weight_kept_percent": 99, "on_the_dopant_percent": 0.1, "minority_spin_over_majority_eV": 0.017}, "next_valleys": [{"band": "conduction", "at": "0.25 of the way from K to H", "from_the_edge_when_undoped_eV": 0.032, "change_eV": null}, {"band": "valence", "at": "K", "from_the_edge_when_undoped_eV": 0.33, "change_eV": -0.008}], "impurity_bands_in_the_gap": [{"spin": "majority", "mean_eV": 1.15, "range_eV": [1.08, 1.22], "filled_percent": 47, "on_the_dopant_percent": 7, "on_its_neighbours_percent": 50, "can_hold_electrons": 2}], "energies_looked_at_eV": [-1.2, 1.9]}, "LAK, a meta-GGA made for gaps and bonding": {"k_mesh": "3×3×3, through Γ", "spin": "It was started with a moment, and the array's moments are all parallel. An edge's level is the two spins' mean.", "outcome": "The dopant mixes so strongly with the host's conduction band that its electrons are neither clearly free nor clearly bound, so they are given no number, Fermi level or mass.", "moment_bohr_magnetons": {"cell": 0.79, "in_the_dopant's_sphere": 0.02, "in_its_neighbours'": 0.7}, "undoped_gap_eV": 1.063, "conduction_edge": {"note": "It isn't well defined, since the dopant spreads its weight over levels that lie well apart.", "split_in_the_majority_spin_between": [{"shift_eV": -0.122, "weight_percent": 43}, {"shift_eV": 0.013, "weight_percent": 50}]}, "valence_edge": {"shift_eV": -0.012, "weight_kept_percent": 99, "on_the_dopant_percent": 0.1, "minority_spin_over_majority_eV": 0.015}, "next_valleys": [{"band": "conduction", "at": "0.25 of the way from K to H", "from_the_edge_when_undoped_eV": 0.172, "change_eV": null}, {"band": "valence", "at": "K", "from_the_edge_when_undoped_eV": 0.315, "change_eV": -0.009}]}, "no_result": {"HSE06": "It wasn't run in this cell."}}, "run_times": ["PBEsol relaxation of a doped cell in VASP, 6 runs (72 atoms): 638 to 1,469 s each on 8 vCPUs (AMD EPYC, Intel Xeon).", "r²SCAN+rVV10 relaxation of a doped cell in VASP, 4 runs (72 to 150 atoms): 1,753 to 5,650 s each on 32 vCPUs (AMD EPYC).", "r²SCAN bands of the doped cell in VASP, 2 runs (150 atoms): 4,289 to 8,011 s each on 32 vCPUs (AMD EPYC).", "r²SCAN bands of the undoped cell in VASP (150 atoms): 2,317 s on 32 vCPUs (AMD EPYC).", "r²SCAN bands of the undoped cell with carriers in a uniform background in VASP (150 atoms): 3,875 s on 32 vCPUs (AMD EPYC).", "TASK bands of the doped cell in VASP (150 atoms): 6,759 s on 32 vCPUs (Intel Xeon).", "TASK bands of the undoped cell in VASP (150 atoms): 1,945 s on 32 vCPUs (AMD EPYC).", "TASK bands of the undoped cell with carriers in a uniform background in VASP (150 atoms): 2,460 s on 32 vCPUs (Intel Xeon).", "LAK bands of the doped cell in VASP (150 atoms): 10,382 s on 32 vCPUs (Intel Xeon).", "LAK bands of the undoped cell in VASP (150 atoms): 2,539 s on 32 vCPUs (AMD EPYC).", "LAK bands of the undoped cell with carriers in a uniform background in VASP (150 atoms): 2,385 s on 32 vCPUs (AMD EPYC).", "r²SCAN+rVV10 stress of the doped cell in VASP (150 atoms): 18,083 s on 32 vCPUs (AMD EPYC).", "r²SCAN+rVV10 stress of the undoped cell in VASP (150 atoms): 3,152 s on 32 vCPUs (AMD EPYC)."]}